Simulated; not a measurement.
{"formula": "Bi2Si3O9", "space_group": "P6_3/m", "property": "core-level shift in X-ray photoemission", "of": {"line": "Si 2p", "reference": "silicon, in space group 227"}, "method": {"name": "r²SCAN without spin–orbit coupling, with a core electron taken out of one atom in a supercell of 84 atoms, and the valence electrons relaxed (ΔSCF). Our own script subtracts the reference crystal's result", "program": "VASP 6.6.1, with our DFT code and pydefect 0.10.1 for a charged supercell's images", "known_error": "In our tests on 16 lines of oxides with a gap, 11 shifts were 0.4 to 1.5 eV above the measured ones, by 1.1 on average, and the others, which were Ti's and those of the narrow-gap Bi₂O₂Se, were up to 0.8 below them."}, "notes": ["The hole leaves the supercell charged. The screening part includes a correction of +0.58 eV for its periodic images, with the electrons' permittivity of 3.3 to 3.5 that our DFT code gives in r²SCAN.", "Where Si is bonded to oxygen or fluorine, as here, its line is less sure than usual. In our tests on oxides, a second code's shifts differed from VASP's by 0.3 to 0.5 eV.", "Counted from the valence band's top, as the known error's measurements of such crystals are too, a shift tells as much of that top as of the atom's charge. Counted from the Fermi level, as most spectra are, the line would lie higher by up to that top's real distance from the conduction band. The top is r²SCAN's, whose error differs between kinds of state, so a small shift between two crystals with unlike tops may be the functional's.", "The reference is counted from its valence band's top, so the shift is higher than it would be from its Fermi level, by up to its gap. The reference's hole is corrected for its periodic images, and that is subtracted with it.", "A positive shift is a higher binding energy than the reference's. The initial-state part is from the level's depth in the ground state, and the screening part is positive where the hole is screened less well than in the reference. Satellites, vibrations and surfaces are left out.", "The level's depth is from the crystal's own cell, and the screening part from two runs of the supercell with the same settings, with the hole and without. There the hole's atom is a species of its own, and the others may have softer PAW files.", "The reference was calculated at its measured structure.", "The remaining notes are on the crystal's structure and ground state.", "With spin–orbit coupling a gap in r²SCAN is usually too narrow, so it needn't be nearer the real one than the gap without."], "values": {"binding_energy_from_the_valence_band_top_eV": 99.92, "binding_energy_shift_eV": 1.13, "initial_state_part_eV": -0.98, "screening_part_eV": 2.1, "counted_from": "the valence band's top", "reference_counted_from": "the valence band's top"}, "structure": {"cell": {"a": 6.844, "c": 9.51}, "sites": [["Bi", "4f", "1/3", "2/3", 0.0252], ["Si", "6h", 0.2793, 0.0653, 0.25], ["O", "6h", 0.0565, 0.8102, 0.25], ["O", "12i", 0.0787, 0.6632, 0.6086]], "relaxed_in": "r²SCAN", "starting_structure": "a calculated one from the Materials Project"}, "ground_state": {"method": "r²SCAN", "program": "our DFT code", "energy_above_hull_meV_per_atom": 3, "magnetic_order": "none"}, "notes_on_the_results": {"notes": ["The remaining notes are on the crystal's structure and ground state.", "Without spin–orbit coupling, a wide gap in r²SCAN of an oxide of Bi is typically within about 10% of the measured edge of absorption."]}, "run_times": {"this_property": ["Our DFT code, r²SCAN DFPT permittivity and Born charges with their ground state (28 atoms, 48 k-points, 48-point k-mesh for the density and further k-points of its own for the field's response): 13 s on 16 vCPUs (AMD EPYC).", "Our DFT code, r²SCAN DFPT permittivity and Born charges with their ground state (2 atoms, 9×9×9 k-mesh, 9×9×9 k-mesh for the density and further k-points of its own for the field's response): 3 s on 4 vCPUs (AMD EPYC).", "pydefect, image-charge correction, 2 runs: 1 to 2 s each on 4 vCPUs (AMD EPYC).", "Its runs, timed or not, include those on its reference."]}}